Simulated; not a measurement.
{"material": "amorphous SiO₂/largely crystalline HfO₂ with an oxide layer of 75% Zr and 25% Sr", "family": "dipole layers between amorphous silica and largely crystalline hafnia", "design": {"dopant": "Sr", "codopant": "Zr", "share": 75}, "added_cations_1e14_per_cm2": {"Sr": 1.81, "Zr": 5.44}, "method": "Learned potentials made this structure. NEP89 quenched the two films, and PET-MAD relaxed them, and then, with every mass set to 25 u, melted the middle of the stack at 5000 K, held it at 3200 K for 4.5 ps, cooled it to 1400 K in 9 ps and then to 100 K, and relaxed it. r²SCAN at 500 eV (PAW, Γ point, dipole correction) then relaxed it for up to 12 steps, towards 0.12 eV/Å. Atoms tagged 0 stayed where the potentials put them, and those tagged 2 moved as one body. The undoped stacks' and crystalline oxides' values were calculated beforehand in the DFT code, with the same PAW files. A threshold shift is the vacuum step of a blank, which is the same stack with a layer of HfO₂, less this stack's.", "check_against_measurements": "This method missed its check: for six elements, differences between mean shifts were 0.32 V off, where 0.25 was allowed and predicting no change gives 0.44. That supports a large change's direction, and not its size. The other quantities are unchecked. Measured with Sr alone, in other stacks: the most negative of five caps of unknown dose (Kirsch et al., Applied Physics Letters, 2008), whose shifts were 0.25 to 0.6 V in size (Sivasubramani et al., VLSI Symposium 2007). No measured shift was compared for Zr.", "limits": "There is no silicon channel, gate metal or fixed charge, and the layer was put at the interface by hand. The potentials have no explicit long-range electrostatics. PET-MAD's energies favour large dipoles more than r²SCAN's do, so it probably exaggerates differences between layers. The slab's free faces can set its gap. The melt's height is fixed by an assumed volume for each oxide, which the added thickness mostly repeats.", "note": "This is one small glass. Its step scatters from glass to glass by 0.6 to 1.2 V, depending on the layer, so only the mean of many is a prediction. A state's shares are as the DFT code divides it among the atoms, and another division would give other shares.", "zero_of_the_shifts": "The blank only adds HfO₂ to HfO₂, which should shift nothing, yet its vacuum step lies 0.26 ± 0.05 V from that of the stack with no layer, for an unknown cause. So the zero of these shifts is unsure by about that much, and those from the blank were mostly more negative than the measured ones.", "threshold_shift_of_all_cells_V": {"mean": -0.429, "standard_error": 0.064, "cells": 127, "mean_from_the_stack_with_no_layer": -0.161}, "r2SCAN": {"vacuum_step_hafnia_less_silica_eV": -0.401, "slab_gap_eV": 4.113, "highest_filled_state_shares": {"O": 0.96, "Si": 0.0, "Hf": 0.04, "Zr": 0.0, "Sr": 0.0}, "lowest_empty_state_shares": {"O": 0.47, "Si": 0.14, "Hf": 0.02, "Zr": 0.35, "Sr": 0.02}, "threshold_shift_V": -1.259, "largest_force_left_eV_per_angstrom": 0.214, "dopants": {"Sr": {"effective_coordination_number": 4.71, "oxygen_bond_angstrom": 2.554, "share_of_its_oxygens_on_Si": 0.45, "share_of_its_oxygens_on_Hf": 0.55}, "Zr": {"effective_coordination_number": 5.14, "oxygen_bond_angstrom": 2.093, "share_of_its_oxygens_on_Si": 0.42, "share_of_its_oxygens_on_Hf": 0.5}}, "Si_O_Si_bridges": 41, "oxygens_on_one_Si": 14, "O_O_bonds": 0}, "structure_from_the_learned_potentials": {"cell_angstrom": [10.5, 10.5, 29.0], "elements": "O O O O O O Si O O O O Si O Si O O O O O O Si Si O O O Si O O Si Si O O Si O O O Si Si O O O Si O Si O Si O O O O O Si Si Si O O Si Si O Si O Si O Si O O O Si O O O Si O Hf Hf O O Hf O Hf Hf O O Hf O O Hf O O O O O Hf Hf Hf O O O O O O Hf O Hf O O O Hf O Hf O Hf Hf Hf O O Hf O O O O O O Hf O O O O O O O O Hf O O O Hf Hf O O Hf Hf O O O Zr Zr O Zr Zr O O O O Zr Sr Sr Zr O O O O O O O O", "tags": "0111001010010010101010111001010000101100101101000110011100100100110111011222112211222222211111112221222212221112211111212111122211211221212221111111111111111111111111", "positions_angstrom": [[5.513, 0.102, 5.553], [9.541, 0.577, 9.82], [3.129, 5.463, 12.666], [6.675, 6.84, 9.696], [1.048, 9.253, 6.317], [4.401, 6.578, 8.441], [4.365, 3.591, 9.658], [0.268, 1.223, 5.512], [4.555, 9.628, 12.753], [9.171, 1.807, 7.498], [7.974, 6.078, 5.384], [4.077, 8.1, 12.438], [6.774, 4.021, 6.362], [9.333, 6.546, 8.126], [9.066, 0.094, 12.316], [2.059, 8.61, 8.63], [8.291, 8.517, 10.961], [5.366, 3.629, 8.444], [9.299, 6.484, 9.736], [2.837, 3.448, 9.004], [5.276, 7.541, 9.403], [8.251, 4.642, 6.162], [5.034, 4.666, 10.703], [0.683, 6.374, 12.838], [4.565, 0.608, 15.257], [6.03, 10.327, 8.567], [4.247, 4.987, 6.399], [6.447, 0.457, 10.046], [10.263, 1.562, 8.65], [1.794, 8.596, 10.232], [8.074, 7.434, 7.571], [4.642, 2.486, 6.145], [9.298, 1.867, 5.878], [9.106, 3.44, 5.44], [4.321, 3.09, 14.745], [2.879, 0.58, 6.052], [6.076, 1.706, 11.049], [1.834, 5.862, 11.786], [4.71, 0.629, 8.026], [7.489, 8.835, 5.457], [2.749, 9.81, 10.764], [4.408, 0.924, 6.436], [2.006, 7.0, 10.608], [3.387, 1.75, 15.024], [7.22, 0.104, 7.514], [6.372, 4.519, 11.691], [5.75, 8.758, 8.33], [9.016, 5.047, 7.552], [2.831, 7.26, 6.496], [1.91, 2.03, 11.125], [0.287, 8.996, 10.667], [1.318, 0.357, 6.432], [1.547, 7.996, 7.223], [1.612, 3.24, 10.12], [2.532, 4.994, 15.744], [1.254, 4.544, 11.008], [7.268, 7.373, 6.137], [4.265, 6.544, 6.819], [7.449, 9.827, 18.181], [5.257, 3.793, 6.831], [1.049, 0.831, 7.969], [1.159, 7.764, 13.614], [5.643, 7.14, 6.177], [7.098, 10.354, 5.902], [4.567, 2.148, 10.458], [4.602, 7.804, 10.88], [0.276, 7.023, 7.505], [9.412, 9.797, 10.942], [5.893, 4.287, 13.19], [0.193, 2.934, 9.378], [8.124, 0.929, 5.24], [7.99, 6.932, 10.6], [4.049, 2.199, 18.188], [0.5, 1.875, 23.329], [0.501, 7.13, 23.328], [5.753, 3.028, 23.751], [9.163, 1.716, 18.928], [5.727, 3.473, 18.276], [9.254, 8.279, 23.752], [9.251, 9.715, 22.224], [0.384, 0.781, 19.585], [0.514, 9.816, 18.172], [2.245, 8.277, 23.754], [7.5, 7.131, 23.332], [7.5, 0.626, 21.743], [4.0, 0.625, 21.741], [2.25, 4.464, 22.231], [5.751, 8.279, 23.76], [9.251, 5.837, 23.701], [5.71, 4.658, 20.092], [5.694, 9.939, 20.067], [1.566, 7.492, 15.13], [8.766, 9.44, 14.302], [2.269, 8.625, 18.578], [5.66, 8.563, 18.331], [2.16, 7.269, 20.003], [7.504, 3.352, 21.936], [4.0, 5.877, 21.746], [0.503, 5.868, 21.748], [5.899, 5.64, 15.556], [0.502, 3.342, 21.939], [4.0, 7.128, 23.332], [5.748, 0.588, 23.698], [2.249, 9.712, 22.222], [2.642, 1.259, 13.649], [0.5, 8.592, 21.929], [2.253, 5.835, 23.702], [5.752, 4.468, 22.227], [5.806, 8.397, 16.275], [4.122, 0.766, 19.567], [7.39, 8.078, 14.127], [5.75, 9.716, 22.228], [9.254, 4.466, 22.23], [7.586, 5.944, 19.583], [4.749, 7.325, 13.692], [3.869, 7.41, 18.118], [0.797, 6.024, 16.228], [5.807, 7.15, 19.762], [2.248, 3.024, 23.759], [9.23, 9.897, 20.122], [4.001, 3.35, 21.942], [0.69, 4.601, 17.794], [2.271, 4.724, 20.042], [3.977, 6.007, 19.624], [3.969, 9.871, 18.157], [9.249, 0.585, 23.696], [4.001, 8.599, 21.943], [0.5, 0.618, 21.744], [9.335, 7.184, 19.559], [9.313, 4.75, 20.134], [7.499, 5.878, 21.748], [7.411, 4.628, 18.106], [7.589, 0.683, 19.637], [9.251, 3.027, 23.756], [5.749, 5.837, 23.7], [4.085, 4.689, 18.033], [7.501, 1.882, 23.325], [0.517, 5.84, 19.598], [7.5, 8.599, 21.941], [2.249, 0.583, 23.695], [3.999, 1.878, 23.327], [2.457, 3.421, 17.676], [2.286, 10.116, 20.082], [0.777, 7.23, 17.832], [8.279, 2.732, 14.252], [7.458, 6.8, 15.862], [4.234, 5.215, 14.452], [2.289, 2.135, 16.134], [9.215, 8.692, 18.204], [5.577, 9.402, 14.627], [6.567, 2.616, 16.571], [9.065, 8.709, 16.124], [2.473, 8.228, 12.762], [6.037, 1.946, 19.59], [3.395, 0.803, 11.905], [9.506, 2.495, 12.228], [8.971, 3.327, 16.884], [6.436, 2.259, 14.616], [7.49, 7.269, 17.854], [5.593, 1.374, 12.533], [7.581, 5.666, 11.622], [7.07, 3.031, 11.108], [7.158, 0.203, 14.623], [1.606, 2.145, 18.99], [10.484, 8.824, 13.548], [9.311, 5.766, 15.831]]}, "structure_after_r2SCAN": {"cell_angstrom": [10.5, 10.5, 29.0], "elements": "O O O O O O Si O O O O Si O Si O O O O O O Si Si O O O Si O O Si Si O O Si O O O Si Si O O O Si O Si O Si O O O O O Si Si Si O O Si Si O Si O Si O Si O O O Si O O O Si O Hf Hf O O Hf O Hf Hf O O Hf O O Hf O O O O O Hf Hf Hf O O O O O O Hf O Hf O O O Hf O Hf O Hf Hf Hf O O Hf O O O O O O Hf O O O O O O O O Hf O O O Hf Hf O O Hf Hf O O O Zr Zr O Zr Zr O O O O Zr Sr Sr Zr O O O O O O O O", "tags": "0111001010010010101010111001010000101100101101000110011100100100110111011222112211222222211111112221222212221112211111212111122211211221212221111111111111111111111111", "positions_angstrom": [[5.513, 0.102, 5.553], [9.512, 0.597, 9.775], [3.289, 5.478, 12.484], [6.684, 6.806, 9.656], [1.048, 9.253, 6.317], [4.401, 6.578, 8.441], [4.369, 3.586, 9.657], [0.268, 1.223, 5.512], [4.642, 9.637, 12.632], [9.171, 1.807, 7.498], [7.974, 6.078, 5.384], [4.167, 8.094, 12.377], [6.774, 4.021, 6.362], [9.333, 6.546, 8.126], [9.074, 0.103, 12.221], [2.059, 8.61, 8.63], [8.252, 8.534, 10.881], [5.366, 3.629, 8.444], [9.312, 6.486, 9.728], [2.837, 3.448, 9.004], [5.298, 7.533, 9.375], [8.251, 4.642, 6.162], [5.091, 4.66, 10.66], [0.848, 6.358, 12.961], [4.605, 0.538, 15.173], [6.03, 10.327, 8.567], [4.247, 4.987, 6.399], [6.464, 0.435, 10.027], [10.263, 1.562, 8.65], [1.763, 8.608, 10.22], [8.074, 7.434, 7.571], [4.642, 2.486, 6.145], [9.298, 1.867, 5.878], [9.106, 3.44, 5.44], [4.466, 3.043, 14.684], [2.879, 0.58, 6.052], [6.122, 1.706, 10.995], [1.903, 5.871, 11.789], [4.71, 0.629, 8.026], [7.489, 8.835, 5.457], [2.689, 9.823, 10.773], [4.408, 0.924, 6.436], [1.954, 7.029, 10.625], [3.485, 1.749, 14.989], [7.22, 0.104, 7.514], [6.46, 4.479, 11.584], [5.75, 8.758, 8.33], [9.016, 5.047, 7.552], [2.831, 7.26, 6.496], [1.92, 2.051, 11.127], [0.229, 8.986, 10.53], [1.318, 0.357, 6.432], [1.547, 7.996, 7.223], [1.622, 3.259, 10.126], [2.716, 5.149, 15.323], [1.258, 4.566, 11.013], [7.268, 7.373, 6.137], [4.265, 6.544, 6.819], [7.701, 9.709, 17.908], [5.257, 3.793, 6.831], [1.049, 0.831, 7.969], [1.272, 7.838, 13.614], [5.643, 7.14, 6.177], [7.098, 10.354, 5.902], [4.594, 2.142, 10.439], [4.604, 7.811, 10.811], [0.276, 7.023, 7.505], [9.386, 9.796, 10.859], [6.021, 4.166, 13.072], [0.201, 2.932, 9.385], [8.124, 0.929, 5.24], [7.992, 6.935, 10.569], [4.333, 2.043, 17.851], [0.742, 1.662, 23.018], [0.743, 6.917, 23.017], [5.995, 2.815, 23.44], [9.491, 1.551, 18.653], [5.96, 3.332, 18.006], [9.496, 8.066, 23.441], [9.494, 9.502, 21.913], [0.639, 0.547, 19.316], [0.765, 9.668, 17.853], [2.488, 8.064, 23.443], [7.742, 6.918, 23.022], [7.742, 0.412, 21.432], [4.242, 0.412, 21.43], [2.493, 4.251, 21.92], [5.993, 8.066, 23.449], [9.493, 5.624, 23.39], [5.947, 4.491, 19.79], [5.924, 9.79, 19.766], [1.596, 7.676, 15.162], [8.857, 9.422, 14.114], [2.502, 8.434, 18.247], [5.913, 8.444, 18.098], [2.419, 7.032, 19.657], [7.746, 3.139, 21.625], [4.243, 5.664, 21.435], [0.746, 5.655, 21.437], [6.116, 5.573, 15.355], [0.744, 3.129, 21.628], [4.242, 6.915, 23.021], [5.99, 0.374, 23.387], [2.492, 9.5, 21.912], [2.71, 1.268, 13.61], [0.743, 8.379, 21.618], [2.496, 5.622, 23.391], [5.994, 4.255, 21.916], [6.057, 8.327, 16.049], [4.286, 0.619, 19.258], [7.562, 8.024, 13.864], [5.992, 9.503, 21.917], [9.496, 4.253, 21.919], [7.817, 5.781, 19.297], [4.903, 7.33, 13.591], [4.142, 7.269, 17.818], [0.969, 5.938, 15.944], [6.036, 6.992, 19.497], [2.491, 2.811, 23.448], [9.49, 9.719, 19.81], [4.243, 3.138, 21.631], [0.926, 4.466, 17.494], [2.496, 4.475, 19.69], [4.234, 5.876, 19.322], [4.183, 9.733, 17.854], [9.492, 0.372, 23.385], [4.244, 8.386, 21.632], [0.742, 0.405, 21.433], [9.545, 7.021, 19.331], [9.55, 4.557, 19.812], [7.742, 5.665, 21.437], [7.643, 4.496, 17.81], [7.842, 0.563, 19.342], [9.493, 2.814, 23.445], [5.991, 5.624, 23.39], [4.287, 4.546, 17.75], [7.743, 1.668, 23.014], [0.706, 5.689, 19.3], [7.742, 8.386, 21.63], [2.491, 0.37, 23.384], [4.242, 1.664, 23.016], [2.669, 3.265, 17.788], [2.516, 9.805, 19.793], [0.904, 7.075, 17.611], [8.434, 2.725, 14.057], [7.665, 6.746, 15.593], [4.416, 5.191, 14.286], [2.361, 2.161, 16.07], [9.456, 8.521, 17.945], [5.674, 9.428, 14.508], [6.821, 2.468, 16.351], [9.208, 8.608, 15.884], [2.596, 8.225, 12.77], [6.287, 1.794, 19.289], [3.43, 0.794, 11.883], [9.652, 2.478, 12.089], [9.21, 3.227, 16.585], [6.584, 2.253, 14.422], [7.726, 7.148, 17.613], [5.675, 1.373, 12.481], [7.625, 5.655, 11.571], [7.132, 3.012, 10.965], [7.259, 0.183, 14.472], [2.166, 1.798, 19.093], [10.618, 8.886, 13.356], [9.495, 5.677, 15.549]]}, "run_times": ["melt and quench of 2 cells with the learned potential PET-MAD, 64 runs (166 atoms): 2,000 to 5,212 s each on 4 vCPUs (AMD EPYC, Intel Xeon).", "r²SCAN relaxation, 128 runs (166 atoms): 101 to 847 s each on 16 vCPUs (AMD EPYC, Intel Xeon).", "HSE06 single point, 4 runs (166 atoms): 490 to 643 s each on 16 vCPUs (AMD EPYC)."]}